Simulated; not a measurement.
{"property": "core-level binding energies and their shifts (XPS)", "surface": "Ru(0001), with a quarter layer of O in hcp hollows (2×2)", "species": "AlMe3 (trimethylaluminium), after a reaction on the surface. It is split into C2H6Al (bonded to the surface's O and Ru) and CH3 (bonded to the surface's Ru). Within the adsorbate 1 Al–C bond opened.", "structure_from": "r²SCAN+rVV10 in our DFT code relaxed it, after a search with a learned potential. That search was for the whole adsorbate and met this product on the way, so other products may lie lower, and the barrier to it wasn't calculated. In that functional it lies at -2.34 eV from the clean slab and the free adsorbate.", "series": ["Core levels of the products of the adsorption of the methylaluminium chlorides on Ru(0001), with a quarter layer of O in hcp hollows (2×2), changing the number of Cl", "Core levels of the products of the adsorption of compounds of Al on Ru(0001), with a quarter layer of O in hcp hollows (2×2), changing the ligands", "Core levels of the products of the adsorption of the compounds MMe3 on Ru(0001), with a quarter layer of O in hcp hollows (2×2), changing the central atom M", "Core levels of the products of the adsorption of AlMe3 on metals with adsorbed O, changing the metal, with its usual cover of O", "Core levels of the products of the adsorption of AlMe3 on the metals, nitrides and oxides that meet in selective deposition, changing the surface", "Core levels of the products of the adsorption of AlMe3 on Ru(0001), changing how the surface is ended"], "slab": "The slab was cut from the bulk crystal, with 4 atomic layers. The lowest 2 are held at the bulk's places. Here its cell has 64 Ru, 4 O, Al, 3 C and 9 H in all, on 1.01 nm², which makes 0.99 of the added species per nm².", "definition": "A binding energy is the energy that takes one electron out of that atom's core shell, with the other electrons relaxed and the nuclei held, as in the main line of an X-ray photoelectron spectrum (XPS). It counts from the Fermi level. For a shift from a gas, the clean face's work function is added. A shift is this line less the other, so that a positive one is a higher binding energy. Its initial-state part is the change in the depth of the shell's Kohn–Sham level without a hole, and its final-state part is the rest, which is negative where the hole is better screened. Satellites, multiplets and vibrations are left out.", "method": "Plane-wave PAW DFT in VASP 6.6.1, in r²SCAN, RPBE and PBEsol, all on that one structure, with a cutoff of 450 eV, real-space projectors, Gaussian smearing of 0.15 eV, a shifted 3×3 mesh, and the Coulomb kernel cut off across the vacuum. The PAW files are Ru, O, Al_GW, C and H. Each energy is the difference of two self-consistent total energies, with and without the hole (ΔSCF). The hole is spherical and has no spin, and the rest of the core is frozen. The runs have no spin. The electron goes to the Fermi level. Our own classical correction, for a charge and its mirror image with the calculated dipole, takes out the repulsion of the hole's periodic images. Charges are Bader's, from critic2, and count the hole's own. They're only a rough guide to a shift, since a hole makes its atom's basin swell, and the border between two atoms of one element moves easily. So a species' gain of Bader electrons overstates what the hole draws from the slab, most of all where its atom is bonded to the surface. A bond here is a distance within about 0.4 Å of the sum of two covalent radii. For H that is 0.3 Å, so a line's fragment may be named without an H that bridges to the surface.", "scale": "The calculation gives only differences, so each functional is made to match one measured line of each element, which no shift depends on: Al 2p3/2 at 72.7 eV from the Fermi level in aluminium (as given by Preobrajenski et al., 2021); C 1s at 290.84 eV in CH4 gas (as given by Wang and Chong, 2025); Ru 3d5/2 at 280 eV from the Fermi level in ruthenium (as given by the X-Ray Data Booklet); O 1s at 539.9 eV in H2O gas (as given by Ozaki et al., 2016).", "known_errors": "Our lab check was on faces of metals, clean and with atoms or small molecules. r²SCAN missed 19 measured shifts of the substrate's own top atoms by 0.07 eV on average, or 20% of their mean size (RPBE by 0.06 eV and PBEsol by 0.06 eV), and by 0.1 at most, and had the right sign in 15 of the 15 of 0.2 eV or more. It missed 34 binding energies by 0.20 eV on average, or 0.05% (RPBE by 0.26 eV and PBEsol by 0.27 eV), and by 0.7 at most. In a change of those from one species or surface to another it missed by 0.29 eV, or 23% of the changes' mean size. That met our own marks. It had no case like this one, with such a species on this sort of substrate, so these values' errors may be larger. The scale of Al is set in a metallic crystal, and carries over to other materials less well. On such scales r²SCAN's binding energies of gases were off from measurements by -0.1 to +0.1 eV for Sn, -1.2 to -0.3 eV for Ti, -1.1 to -0.3 eV for Cr, +0.3 to +0.4 eV for Fe and +0.2 to +0.9 eV for Co (at most 0.3%), and no other element was tested. A distance between such a line and another element's has that error too, and shifts between like compounds should be surer. On the molecules by which we chose the PAW files, r²SCAN's shifts differed on average from those of all-electron PySCF, whose whole core relaxes, by 0.15 eV for Al (6%; 6 molecules; 0.09 eV in the final-state part alone), 0.05 eV for C (1%; 10 molecules; 0.03 eV in the final-state part alone), 0.34 eV for Ru (5%; 3 molecules; 0.07 eV in the final-state part alone) and 0.03 eV for O (2%; 8 molecules; 0.05 eV in the final-state part alone). In tests on Al, Cu or Ru, a line moved by 0.02 eV on average and 0.07 at most with the holes twice as far apart, at the same coverage (6 holes, in PBEsol); by 0.01 eV on average and 0.02 at most with a finer k-mesh (6 holes, in PBEsol); by 0.04 eV on average and 0.14 at most with a cutoff of 600 eV and exact projectors (6 holes, in r²SCAN). At the top of a tall species the holes' distance moved one by 0.11 eV. No thicker slab of a metal was tested. No shift of a surface species from a free molecule was checked against measurements, and such a one also has the error of the face's vacuum level. The lines are for this coverage, and include the field of the species in the other cells. In three PBEsol tests outside metals, a quarter of the coverage moved a line by 0.14 to 0.37 eV, or 14 to 27% of the species' change to the vacuum level. A line also depends on its structure: bonds 0.02 Å shorter moved one molecule's Hf 4f by 0.22 eV.", "not_calculated": "The lines of 1 further sort of atom in or beside the species.", "substrate": {"about": "Its own lines are of a hole in a supercell of 96 atoms of the bulk crystal, at the slab's calculated lattice. The scales' crystals have lattices of their own, so even a pure metal's line can differ a little from the one that sets its scale.", "binding_energy_eV": {"Ru 3d5/2": {"r²SCAN": 279.99, "RPBE": 280.0, "PBEsol": 279.99}}, "clean_face's_work_function_eV": {"r²SCAN": 5.21, "RPBE": 5.02, "PBEsol": 5.3}, "work_function_with_the_species_in_r²SCAN_eV": 4.52}, "lines": [{"line": "Al 2p3/2", "atom": "Al1", "which_is": "Al in C2H6Al, bonded to 2 C, and to O and 2 Ru of the surface", "atoms_like_it_with_itself": 1, "bond_lengths_ang": {"C": [1.95, 1.99], "surface O": [1.84], "surface Ru": [2.5, 2.91]}, "height_over_the_clean_face's_outermost_heavy_atom_ang": 1.1, "binding_energy_eV": {"r²SCAN": 72.85, "RPBE": 72.89, "PBEsol": 72.82}, "shifts": [{"from": "free AlMe3's Al bonded to 3 C", "eV": {"r²SCAN": -1.28, "RPBE": -1.37, "PBEsol": -1.19}, "initial-state_part_in_r²SCAN_eV": 1.53, "final-state_part_in_r²SCAN_eV": -2.81}], "in_r²SCAN": {"bader_charge_without_and_with_the_hole_e": [2.25, 1.99], "species'_gain_of_bader_electrons_with_the_hole": 0.98, "correction_for_the_hole's_images_already_included_eV": -0.03}}, {"line": "C 1s", "atom": "C2", "which_is": "C in CH3, bonded to 3 H, and to 3 Ru of the surface", "atoms_like_it_with_itself": 1, "bond_lengths_ang": {"H": [1.09, 1.1, 1.15], "surface Ru": [2.24, 2.31, 2.49]}, "height_over_the_clean_face's_outermost_heavy_atom_ang": 0.6, "binding_energy_eV": {"r²SCAN": 283.84, "RPBE": 283.93, "PBEsol": 284.0}, "shifts": [{"from": "free AlMe3's C bonded to 3 H and Al", "eV": {"r²SCAN": -0.4, "RPBE": -0.49, "PBEsol": -0.24}, "initial-state_part_in_r²SCAN_eV": 2.93, "final-state_part_in_r²SCAN_eV": -3.33}], "in_r²SCAN": {"bader_charge_without_and_with_the_hole_e": [-0.38, -1.16], "species'_gain_of_bader_electrons_with_the_hole": 0.71, "correction_for_the_hole's_images_already_included_eV": -0.01}}, {"line": "C 1s", "atom": "C3", "which_is": "C in C2H6Al, bonded to 3 H and Al, and to Ru of the surface", "atoms_like_it_with_itself": 1, "bond_lengths_ang": {"H": [1.1, 1.1, 1.11], "Al": [1.99], "surface Ru": [2.52]}, "height_over_the_clean_face's_outermost_heavy_atom_ang": 1.4, "binding_energy_eV": {"r²SCAN": 283.33, "RPBE": 283.4, "PBEsol": 283.43}, "shifts": [{"from": "free AlMe3's C bonded to 3 H and Al", "eV": {"r²SCAN": -0.91, "RPBE": -1.02, "PBEsol": -0.81}, "initial-state_part_in_r²SCAN_eV": 1.83, "final-state_part_in_r²SCAN_eV": -2.74}], "in_r²SCAN": {"bader_charge_without_and_with_the_hole_e": [-0.74, -1.39], "species'_gain_of_bader_electrons_with_the_hole": 0.46, "correction_for_the_hole's_images_already_included_eV": -0.04}}, {"line": "C 1s", "atom": "C4", "which_is": "C in C2H6Al, bonded to 3 H and Al", "atoms_like_it_with_itself": 1, "bond_lengths_ang": {"H": [1.09, 1.09, 1.09], "Al": [1.95]}, "height_over_the_clean_face's_outermost_heavy_atom_ang": 2.7, "binding_energy_eV": {"r²SCAN": 283.45, "RPBE": 283.55, "PBEsol": 283.53}, "shifts": [{"from": "free AlMe3's C bonded to 3 H and Al", "eV": {"r²SCAN": -0.79, "RPBE": -0.87, "PBEsol": -0.71}, "initial-state_part_in_r²SCAN_eV": 0.98, "final-state_part_in_r²SCAN_eV": -1.77}], "in_r²SCAN": {"bader_charge_without_and_with_the_hole_e": [-0.74, -1.35], "species'_gain_of_bader_electrons_with_the_hole": 0.45, "correction_for_the_hole's_images_already_included_eV": -0.22}}, {"line": "Ru 3d5/2", "atom": "Ru5", "which_is": "surface Ru bonded to 9 Ru, and to C and Al of the species", "atoms_like_it_with_itself": 1, "bond_lengths_ang": {"Ru": "2.60 to 2.74", "species C": [2.52], "species Al": [2.91]}, "height_over_the_clean_face's_outermost_heavy_atom_ang": -1.1, "binding_energy_eV": {"r²SCAN": 279.67, "RPBE": 279.7, "PBEsol": 279.72}, "shifts": [{"from": "the substrate's own line", "eV": {"r²SCAN": -0.32, "RPBE": -0.3, "PBEsol": -0.27}, "initial-state_part_in_r²SCAN_eV": -0.29, "final-state_part_in_r²SCAN_eV": -0.03}], "in_r²SCAN": {"bader_charge_without_and_with_the_hole_e": [0.03, -0.24], "correction_for_the_hole's_images_already_included_eV": 0.0}}, {"line": "O 1s", "atom": "O6", "which_is": "surface O bonded to 3 Ru, and to Al of the species", "atoms_like_it_with_itself": 1, "bond_lengths_ang": {"Ru": [2.07, 2.14, 2.14], "species Al": [1.84]}, "height_over_the_clean_face's_outermost_heavy_atom_ang": 0.2, "binding_energy_eV": {"r²SCAN": 530.61, "RPBE": 530.67, "PBEsol": 530.9}, "in_r²SCAN": {"bader_charge_without_and_with_the_hole_e": [-1.18, -0.81], "correction_for_the_hole's_images_already_included_eV": 0.0}}, {"line": "Ru 3d5/2", "atom": "Ru7", "which_is": "surface Ru bonded to H and 9 Ru, and to C of the species", "atoms_like_it_with_itself": 1, "bond_lengths_ang": {"H": [1.95], "Ru": "2.57 to 2.72", "species C": [2.31]}, "height_over_the_clean_face's_outermost_heavy_atom_ang": -1.2, "binding_energy_eV": {"r²SCAN": 279.64, "RPBE": 279.67, "PBEsol": 279.68}, "shifts": [{"from": "the substrate's own line", "eV": {"r²SCAN": -0.35, "RPBE": -0.33, "PBEsol": -0.31}, "initial-state_part_in_r²SCAN_eV": -0.32, "final-state_part_in_r²SCAN_eV": -0.03}], "in_r²SCAN": {"bader_charge_without_and_with_the_hole_e": [0.08, -0.21], "correction_for_the_hole's_images_already_included_eV": 0.0}}, {"line": "Ru 3d5/2", "atom": "Ru8", "which_is": "surface Ru bonded to O and 9 Ru, and to C of the species", "atoms_like_it_with_itself": 2, "bond_lengths_ang": {"O": [2.05], "Ru": "2.56 to 2.88", "species C": [2.24]}, "height_over_the_clean_face's_outermost_heavy_atom_ang": -1.0, "binding_energy_eV": {"r²SCAN": 280.1, "RPBE": 280.09, "PBEsol": 280.1}, "shifts": [{"from": "the substrate's own line", "eV": {"r²SCAN": 0.11, "RPBE": 0.1, "PBEsol": 0.1}, "initial-state_part_in_r²SCAN_eV": 0.18, "final-state_part_in_r²SCAN_eV": -0.07}], "in_r²SCAN": {"bader_charge_without_and_with_the_hole_e": [0.3, -0.02], "correction_for_the_hole's_images_already_included_eV": 0.0}}], "agreement_of_the_functionals": {"shifts_whose_sign_they_agree_on": 6, "shifts_whose_sign_they_disagree_on": 0, "other_shifts_within_0.1_eV_of_zero_in_one_or_more": 1, "their_mean_span": "0.13 eV, or 22% of the shifts' mean size"}, "clean_face's_top_atoms'_binding_energies_in_r²SCAN_eV": ["O bonded to 3 Ru, 0.0 Å deep: 530.12", "Ru bonded to O and 9 Ru, 1.1 Å deep: 280.10", "Ru bonded to 9 Ru, 1.2 Å deep: 279.49", "Ru bonded to 12 Ru, 3.2 Å deep: 280.20"], "structure": {"about": "In Å, with z along the outward normal. The atoms with lines are numbered, and the rest of the species and the slab's nearest atoms follow.", "cell_ang": [[10.788, 0.0, 0.0], [-5.394, 9.343, 0.0], [0.0, 0.0, 21.0]], "atoms": ["Al1 0.00 0.00 0.00", "C2 -3.32 -1.09 -0.47", "C3 1.00 -1.70 0.25", "C4 -0.96 0.64 1.57", "Ru5 0.79 -1.65 -2.26", "O6 0.85 1.36 -0.91", "Ru7 -4.58 -1.67 -2.31", "Ru8 -1.92 -1.60 -2.15", "H 1.33 -2.53 -0.40", "H 0.31 -2.20 0.94", "H 1.91 -1.41 0.78", "H -0.25 0.92 2.35", "H -1.62 -0.12 2.00", "H -1.56 1.52 1.34", "H -4.38 -1.51 -0.38", "H -2.75 -1.74 0.20", "H -3.38 -0.10 0.00", "O -1.86 -3.36 -1.11", "Ru 2.24 0.62 -2.26", "Ru -0.59 0.68 -2.33", "Ru 0.80 3.05 -2.23", "O -4.64 1.48 -1.14", "Ru -3.17 0.64 -2.25", "O -7.26 -3.24 -1.13", "Ru 2.09 -4.07 -2.27", "Ru -4.58 -3.27 -4.33", "Ru -3.20 -0.90 -4.35", "Ru -5.96 -0.89 -4.34", "Ru -0.56 -0.90 -4.35", "Ru 0.81 -3.24 -4.34", "Ru 2.18 -0.89 -4.34", "Ru -7.27 -1.59 -2.26", "Ru -0.46 -4.07 -2.27", "Ru -5.85 -4.07 -2.25", "Ru -6.03 0.62 -2.26", "Ru -3.31 -4.09 -2.26", "Ru -1.88 -3.23 -4.39", "Ru -1.90 -6.35 -2.35", "Ru 0.82 1.44 -4.40", "Ru -1.88 2.99 -2.36"]}, "run_times": ["the ground state of a slab in VASP, in PBEsol and then RPBE and then r²SCAN (81 atoms): 1,372 s on 16 vCPUs (AMD EPYC).", "a core hole of a slab in VASP, in PBEsol and then RPBE and then r²SCAN, 8 runs (81 atoms): 1,445 to 2,830 s each on 16 vCPUs (AMD EPYC, Intel Xeon)."]}